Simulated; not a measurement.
{"formula": "Sc3Mg2Ni3", "space_group": "P6_3/mcm", "property": "electric field gradients and quadrupole couplings", "method": {"name": "r²SCAN", "program": "our DFT code", "known_error": "In our tests on 74 crystals, 83 quadrupole couplings of various elements lay typically 10% from the measured ones, and within 25% four times in five, though small ones can be far off."}, "notes": ["The gradients are for atoms at rest. Vzz is the tensor's principal value of largest size. A coupling is the size of eQVzz/h, for the isotope's tabulated quadrupole moment Q (Stone, IAEA, INDC(NDS)-0833, 2021).", "The gradient at Ni is less sure than the known error says. In our repeats of gradients over 0.3 × 10²¹ V/m² that passed our other checks, our DFT code's and VASP's sizes differed by over a quarter at 17 of 48 sites of Ni and 12 of 44 of Ir, against 4% of all others."], "caution": "Some of these results are doubtful; see the notes after them.", "structure": {"cell": {"a": 7.687, "c": 5.386}, "sites": [["Sc", "6g", 0.2665, 0, 0.25], ["Mg", "4d", "1/3", "2/3", 0], ["Ni", "6g", 0.611, 0, 0.25]], "relaxed_in": "r²SCAN", "starting_structure": "a guess, made by putting other elements into a known structure and scaling its cell"}, "values": {"sites": {"Sc": {"Vzz_1e21_V_per_m2": 1.92, "asymmetry": 0.58, "Vzz_axis": "at right angles to c (towards a neighbouring Ni)", "isotope": "45Sc", "quadrupole_coupling_size_MHz": 10.2, "highest_NQR_line_MHz": 2.11}, "Mg": {"Vzz_1e21_V_per_m2": 0.2, "asymmetry": 0.0, "isotope": "25Mg", "quadrupole_coupling_size_MHz": 0.96, "highest_NQR_line_MHz": 0.288}, "Ni": {"Vzz_1e21_V_per_m2": 3.22, "asymmetry": 0.4, "isotope": "61Ni", "quadrupole_coupling_size_MHz": 12.6, "highest_NQR_line_MHz": 6.46}}}, "ground_state": {"method": "r²SCAN", "program": "our DFT code", "energy_above_hull_meV_per_atom": 76, "magnetic_order": "none"}, "notes_on_the_results": {"notes": ["At Mg and Ni, a coarser mesh of k-points may change the gradient by up to a quarter, or by 0.04 × 10²¹ V/m² where it is small."]}, "run_times": {"this_property": ["Our DFT code, r²SCAN single point with electric field gradients (16 atoms, 972 k-points): 29 s on 16 vCPUs (Intel Xeon).", "Our DFT code, r²SCAN single point with electric field gradients (16 atoms, 441 k-points): 1.9 min on 4 vCPUs (Intel Xeon).", "Together these used 15 vCPU-minutes."]}}